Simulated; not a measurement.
{"formula": "NaCuTiO3", "space_group": "Pnma", "property": "spin–orbit splittings at the band edges", "method": {"name": "r²SCAN with spin–orbit coupling", "program": "dft", "known_error": "In our tests on 11 semiconductors with no atom heavier than tellurium, r²SCAN's split-off energies were typically 5% under the measured ones (in Carrier and Wei, arXiv:cond-mat/0403409), while its gaps are usually too narrow, and its spin splittings have had only one test against measurement (Sakano et al., arXiv:1205.3005)."}, "notes": ["The bands, and so the gap, were made self-consistent with spin–orbit coupling, with no atom moved.", "The crystal has an inversion, which with time reversal keeps every level twofold, so no band's spins are split.", "Coordinates of k are in the reciprocal axes of the conventional cell.", "The remaining notes are on the crystal's structure and ground state.", "r²SCAN binds monovalent Cu in oxides too weakly against divalent Cu and the metal, by about 0.1 eV for each Cu atom in our test against measurement. So it makes Cu₂O unstable against CuO and Cu, though the real one is stable.", "r²SCAN puts Cu's and Ag's filled d levels too high, so such a compound's gap is typically 0.8 to 1.5 eV too narrow, and can close."], "values": {"r²SCAN_gap_without_the_coupling_eV": 1.75, "r²SCAN_gap_with_the_coupling_eV": 1.74, "valence_top_at": "near k = (0, 0.41, 0.4)", "conduction_bottom_at": "Γ", "valence_spin_splitting_meV": 0, "valence_spin_splitting_coefficient_α_eV_Å": 0, "conduction_spin_splitting_meV": 0, "conduction_spin_splitting_coefficient_α_eV_Å": 0}, "structure": {"cell": {"a": 12.069, "b": 2.967, "c": 8.224}, "sites": [["Na", "4c", 0.2146, 0.25, 0.1223], ["Cu", "4c", 0.0887, 0.25, 0.4736], ["Ti", "4c", 0.0392, 0.25, 0.8312], ["O", "4c", 0.0529, 0.25, 0.259], ["O", "4c", 0.1465, 0.25, 0.6788], ["O", "4c", 0.4075, 0.25, 0.4682]], "relaxed_in": "r²SCAN", "starting_structure": "a calculated one from the Open Quantum Materials Database"}, "ground_state": {"method": "r²SCAN", "program": "dft", "energy_above_hull_meV_per_atom": 47, "magnetic_order": "none"}, "notes_on_the_results": {"notes": ["Without the coupling, neither edge is a threefold level that lies clear of the other bands, so no split-off energy is given."]}, "run_times": {"this_property": ["r²SCAN+SOC single point with band energies (24 atoms, 32 k-points, with a search for the band edges over many further k-points): 31 s on 16 vCPUs (Intel Xeon)."]}}